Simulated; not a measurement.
{"formula": "ZnNiAl4O8", "space_group": "R3m", "property": "altermagnetism and spin splitting", "method": {"name": "r²SCAN+U (U = 2.4 eV on Ni)", "program": "dft", "known_error": "Its classing of a given order agreed with a second analysis for all 137 antiferromagnets in our tests, so it is as sure as the calculated order and structure."}, "notes": ["These values belong to the calculated collinear order, which may well not be the real one, and another order would have others.", "The remaining notes are on the crystal's structure and ground state.", "In our tests on oxides of divalent Mn or Ni, the gap in r²SCAN with a U was mostly too narrow, by up to 1.8 eV.", "r²SCAN+U can choose the wrong magnetic order, or give one to a crystal that really has none."], "values": {"is_altermagnet": false, "largest_spin_moment_within_a_sphere_μB": 1.68}, "structure": {"cell": {"a": 5.697, "c": 14.111}, "sites": [["Zn", "3a", 0, 0, 0], ["Ni", "3a", 0, 0, 0.2532], ["Al", "3a", 0, 0, 0.625], ["Al", "9b", 0.1669, 0.8331, 0.4589], ["O", "3a", 0, 0, 0.3919], ["O", "3a", 0, 0, 0.861], ["O", "9b", 0.1477, 0.8523, 0.713], ["O", "9b", 0.1845, 0.8155, 0.2033]], "relaxed_in": "r²SCAN+U (U = 2.4 eV on Ni)", "starting_structure": "a calculated one, made by putting other elements into a structure from the Materials Project or the Crystallography Open Database and relaxing it with the learned potential PET-OMat"}, "ground_state": {"method": "r²SCAN+U", "program": "dft", "energy_above_hull_meV_per_atom": 31, "magnetic_order": "antiferromagnetic"}, "notes_on_the_results": {"notes": ["In the calculated order, spins are opposed in 2/3 of the Ni–Ni pairs at 5.70 Å and in 1/3 at 5.74 Å. The real crystal's pattern can be another.", "It isn't an altermagnet, since a translation takes one spin's atoms to the other's, which makes the two spins' bands the same at every k-point. None of the orders that were searched is one.", "The remaining notes are on the crystal's structure and ground state.", "The crystal's structure is within 0.1 Å of space group F-43m.", "The crystal's relaxation began in space group F-43m with 14 atoms in the primitive cell, and didn't keep that symmetry."]}}